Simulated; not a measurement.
{"formula": "La3PdAl3Ge2", "space_group": "P-62m", "property": "electric field gradients and quadrupole couplings", "method": {"name": "r²SCAN", "program": "our DFT code", "known_error": "In our tests on 74 crystals, 83 quadrupole couplings of various elements lay typically 10% from the measured ones, and within 25% four times in five, though small ones can be far off."}, "notes": ["The gradients are for atoms at rest. Vzz is the tensor's principal value of largest size. A coupling is the size of eQVzz/h, for the isotope's tabulated quadrupole moment Q (Stone, IAEA, INDC(NDS)-0833, 2021).", "The gradient at Pd is what is left of large parts that cancel. In our repeats of gradients over 0.3 × 10²¹ V/m² that passed our other checks, our DFT code's and VASP's sizes differed by over a quarter at 3 of 36 sites of Pd and 12 of 55 of Pt."], "caution": "Some of these results are doubtful; see the notes after them.", "values": {"sites": {"La": {"Vzz_1e21_V_per_m2": 4.01, "asymmetry": 0.45, "isotope": "139La", "quadrupole_coupling_size_MHz": 20.0, "highest_NQR_line_MHz": 4.19}, "Pd": {"Vzz_1e21_V_per_m2": -0.43, "asymmetry": 0.0, "isotope": "105Pd", "quadrupole_coupling_size_MHz": 6.88, "highest_NQR_line_MHz": 2.06}, "Al": {"Vzz_1e21_V_per_m2": -1.86, "asymmetry": 0.29, "Vzz_axis": "along c", "isotope": "27Al", "quadrupole_coupling_size_MHz": 6.6, "highest_NQR_line_MHz": 1.95}, "Ge": {"Vzz_1e21_V_per_m2": -14.5, "asymmetry": 0.0, "isotope": "73Ge", "quadrupole_coupling_size_MHz": 68.6, "highest_NQR_line_MHz": 11.4}}}, "structure": {"cell": {"a": 7.316, "c": 4.437}, "sites": [["La", "3f", 0.4126, 0, 0], ["Pd", "1a", 0, 0, 0], ["Al", "3g", 0.7788, 0, 0.5], ["Ge", "2d", "1/3", "2/3", 0.5]], "relaxed_in": "r²SCAN", "starting_structure": "a calculated one from the Alexandria database"}, "ground_state": {"method": "r²SCAN", "program": "our DFT code", "energy_above_hull_meV_per_atom": 51, "magnetic_order": "none"}, "notes_on_the_results": {"notes": ["By Löwdin's projections, Al's p orbital along the axis of Vzz holds 0.84 electrons, and the two across it 0.66 each on average. These counts move charge from anions to cations, so they compare only between sites with like neighbours, and to about 0.03 electron. In our tests an imbalance of under 0.2 electron followed the gradient poorly.", "At La, Pd and Ge, a coarser mesh of k-points may change the gradient by up to a quarter, or by 0.04 × 10²¹ V/m² where it is small."]}, "run_times": {"this_property": ["Our DFT code, r²SCAN single point with electric field gradients (9 atoms, 2,299 k-points): 18 s on 16 vCPUs (AMD EPYC).", "Our DFT code, r²SCAN single point with electric field gradients (9 atoms, 1,134 k-points): 32 s on 4 vCPUs (AMD EPYC).", "Our DFT code, r²SCAN single point (9 atoms, 539 k-points): 22 s on 4 vCPUs (AMD EPYC).", "Together these used 8.4 vCPU-minutes."]}}